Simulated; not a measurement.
{"formula": "BaZrGe3O9", "space_group": "P-6c2", "property": "band gap", "method": {"name": "HSE06, without phonons or spin–orbit coupling, but for the values that name the coupling", "program": "dft"}, "structure": {"cell": {"a": 6.947, "c": 10.492}, "sites": [["Ba", "2a", 0, 0, 0], ["Zr", "2c", "1/3", "2/3", 0], ["Ge", "6k", 0.4386, 0.0428, 0.25], ["O", "6k", 0.4021, 0.2772, 0.25], ["O", "12l", 0.0979, 0.4059, 0.1118]], "relaxed_in": "r²SCAN", "starting_structure": "a calculated one from the Open Quantum Materials Database"}, "values": {"band_gap_eV": 5.61, "gap_type": "indirect", "valence_top_at": "K", "conduction_bottom_at": "Γ", "least_direct_gap_eV": 5.72, "least_direct_gap_at": "Γ", "band_gap_with_spin_orbit_eV": 5.61}, "ground_state": {"method": "r²SCAN", "program": "dft", "energy_above_hull_meV_per_atom": 12, "band_gap_eV": 4.45, "magnetic_order": "none"}, "notes_on_the_results": {"notes": ["Spin–orbit coupling doesn't change the gap in r²SCAN on this structure, and so is taken not to change HSE06's."], "on_the_method": {"known_error": "In our tests on crystals other than halides to which it gave 4 to 6 eV, HSE06 missed 14 measured band gaps by 0.4 eV on average, nearly always too narrow, and 28 edges of absorption by as much, either way."}}, "run_times": {"this_property": ["HSE06 single point with band energies (28 atoms, 18 k-points, bands at 2 k-points): 52 s on 16 vCPUs (AMD EPYC).", "r²SCAN+SOC single point with band energies (28 atoms, 48 k-points, with a search for the band edges over many further k-points): 67 s on 16 vCPUs (AMD EPYC).", "Together these used 32 vCPU-minutes.", "Of these, the runs added for a study of the band edges with spin–orbit coupling (methods run: r²SCAN+SOC) used 18 vCPU-minutes.", "A calculation may also rest on runs that weren't added for it."]}}